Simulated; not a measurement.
{"reaction": "Te(SiH3)2 → Te(SiH3) + SiH3", "what": "Loss of SiH3 from bis(silyl)tellurium as a radical, in the gas", "ligands": {"SiH3": "silyl"}, "about": "Each species is calculated as one uncharged molecule in vacuum, in its lowest form found, whatever its form in a real solid, liquid or vapour. Molecules are chosen to fill series, and some have never been made.", "series": ["Loss of SiH3 from M(SiH3)2 as a radical, in the gas", "Loss of X from TeX2 as a radical, in the gas", "Loss of SiH3 from Te(SiH3)Z as a radical, in the gas"], "method": {"program": "The DFT code, in Gaussian basis sets, with all electrons and scalar relativity (X2C).", "structures": "Shapes, conformers and spins were searched with the learned potential OrbMol-v2. The lowest few of each spin were then relaxed in PBE0-D3(BJ), which also gave the harmonic vibrations. That used x2c-TZVPPall on C and H, and the energies' basis on other atoms.", "energies": "Single points on those structures, each with a search for lower electronic states, in x2c-TZVPPall (quadruple zeta from K on) with added diffuse functions, and with no counterpoise correction. Open shells are unrestricted, and so is a singlet where that lowers it. Each species has the spin that is lowest in ωB97M-V, which is the main method. ωB97M(2) is a double hybrid.", "CCSD(T)": "On restricted Hartree–Fock orbitals, in x2c-TZVPPall, plus MP2's change on going to x2c-QZVPPall with added diffuse functions. Hf to Hg instead have cc-pwCVTZ-PP and cc-pwCVQZ-PP, with core potentials. The valence is correlated, with any shells just under it, and the rest is frozen. It isn't extrapolated to a complete basis.", "thermal_terms": "An ideal gas at 1 bar, of rigid rotors with PBE0-D3(BJ)'s unscaled harmonic vibrations. The entropy of modes under about 100 cm⁻¹ is damped by Grimme's formula. Only one conformer counts, so entropies and free energies of floppy molecules are rough. All the methods share these terms, and the spin–orbit shift.", "charges_and_bond_orders": "Intrinsic charges and spin populations come from the DFT code's own form of intrinsic atomic orbitals, and bond orders are Wiberg–Mayer indices in similar orbitals.", "spin_orbit_coupling": "Its shift is that of self-consistent two-component PBE0, in a triple-zeta basis with spin–orbit core potentials on heavy atoms. A light degenerate radical has its first-order lowering instead, and a free F, Cl or Br atom has its hydride's shift plus that lowering (an atom's from the DFT code's built-in PBE atom)."}, "check_against_measurements": "On 36 measured main-group bond enthalpies (nearly all to H, halogens or alkyls, and none of them to Ga or In), ωB97M-V is off by a mean of 10 kJ/mol (3.1%), and passes the marks that were set beforehand. Its changes between like molecules are 18% off, and 40 of the 40 clear ones have the right sign. The other methods' mean errors are PBE0-D3(BJ) 4.7% on 39, r²SCAN-D4 5.4% on 39, ωB97M(2) 3.3%, CCSD(T) 3.3% on 38. Cases that the two ωB97M functionals were probably fitted to don't count for those.", "check_of_the_search": "Of 139 random reactions that were searched again, with 2.5 times the effort and other random starts, 0 of 263 species and 2 of 32 saddles came out over 4 kJ/mol lower. The largest fall in a barrier was 41 kJ/mol (13%). The reaction enthalpies moved by a mean of 0.1 kJ/mol (0.04%). That leaves out 1 whose repeat hadn't ended.", "doubts": ["Some of these results are doubtful; see the notes after them."], "products_less_reactants": {"enthalpy_at_298_K_kJ_per_mol": {"ωB97M-V": 261.9, "PBE0-D3(BJ)": 261.6, "r²SCAN-D4": 249.5, "ωB97M(2)": 269.1, "CCSD(T)": 263.6}, "agreement": "The 5 values agree on its sign. They span 20 kJ/mol, or 7% of ωB97M-V's.", "its_parts_kJ_per_mol": {"ωB97M-V electronic energy": 294.2, "spin–orbit shift": -21.9, "PBE0-D3(BJ) zero-point energy": -12.7, "heating to 298 K": 2.3}, "PBE0-D3(BJ)_entropy_at_298_K_J_per_mol_K": 149, "ωB97M-V_Gibbs_energy_at_1_bar_kJ_per_mol": {"298 K": 218, "500 K": 185, "700 K": 153}, "D3(BJ)_dispersion's_part_of_PBE0's_value_kJ_per_mol": 9.8}, "the_broken_bond_in_PBE0-D3(BJ)": {"ligand": "SiH3", "distances_Å": {"Te–Si": 2.493}, "bond_order": 1.03, "relaxed_force_constant_N_per_m": 166, "ligand's_intrinsic_charge_e": 0.09, "ligand's_Bader_charge_e": 0.44, "electronic_energy_to_part_the_unrelaxed_fragments_kJ_per_mol": 293, "their_relaxation_afterwards_kJ_per_mol": {"the rest": 0, "the ligand": -1}}, "ceilings_on_the_rate": {"method": "A rough ceiling, as no path was searched: the equilibrium constant, times the rate at which the two products would rejoin if every collision of hard spheres 5 Å across did so, and at most kT/h. A barrier to rejoining, a change of spin or the need to line up makes the real rate lower, perhaps by powers of ten. It's the forward rate alone, in the high-pressure limit, so a small molecule at a reactor's pressure can be far slower, and a surface far faster. The rates aren't checked against measurements, and an error of 10 kJ/mol changes one 8-fold at 300 °C. The methods share their entropies, whose error can be tenfold too, and isn't in the spread.", "200 °C": {"log10_of_the_rate_per_s": {"ωB97M-V": -11.1, "PBE0-D3(BJ)": -11.0, "r²SCAN-D4": -9.7, "ωB97M(2)": -11.9, "CCSD(T)": -11.3}, "spread_across_methods_in_powers_of_ten": 2.2, "in_ωB97M-V": {"set_by": "the products' parting", "ΔH_kJ_per_mol": 261, "log10_of_the_prefactor_of_exp(−ΔH/RT)_per_s": 17.7}}, "300 °C": {"log10_of_the_rate_per_s": {"ωB97M-V": -6.0, "PBE0-D3(BJ)": -6.0, "r²SCAN-D4": -4.9, "ωB97M(2)": -6.7, "CCSD(T)": -6.2}, "spread_across_methods_in_powers_of_ten": 1.8, "in_ωB97M-V": {"set_by": "the products' parting", "ΔH_kJ_per_mol": 259, "log10_of_the_prefactor_of_exp(−ΔH/RT)_per_s": 17.6}}, "400 °C": {"log10_of_the_rate_per_s": {"ωB97M-V": -2.4, "PBE0-D3(BJ)": -2.4, "r²SCAN-D4": -1.5, "ωB97M(2)": -3.0, "CCSD(T)": -2.6}, "spread_across_methods_in_powers_of_ten": 1.5, "in_ωB97M-V": {"set_by": "the products' parting", "ΔH_kJ_per_mol": 258, "log10_of_the_prefactor_of_exp(−ΔH/RT)_per_s": 17.6}}}, "species": [{"species": "Te(SiH3)2", "name": "bis(silyl)tellurium", "formula": "H6Si2Te", "spin": "singlet", "starts_relaxed": {"by the learned potential": 16, "by DFT, until clearly higher": 2}, "in_PBE0-D3(BJ)": {"bonds_to_the_centre": [{"ligand": "SiH3", "count": 2, "distances_Å": {"Te–Si": 2.493}, "bond_order": 1.03, "relaxed_force_constant_N_per_m": 166, "ligand's_intrinsic_charge_e": 0.09}], "angles_degrees": {"Si–Te–Si": [91]}, "centre's_charge_e": {"intrinsic": -0.17, "Bader": -0.88}, "dipole_moment_D": 0.62, "highest_filled_level_eV": -6.56, "orbital_gap_eV": 5.71, "zero_point_energy_kJ_per_mol": 131.4, "entropy_at_298_K_J_per_mol_K": 350, "strongest_harmonic_infrared_bands_[cm⁻¹,km/mol]": [[860, 520], [899, 184], [2215, 137], [2227, 138], [2238, 150]], "atoms_Å": "Te 0.000 0.000 0.000; Si 1.255 2.017 0.757; H 1.729 1.841 2.152; H 2.425 2.268 -0.121; H 0.314 3.161 0.683; Si 2.010 -1.432 0.350; H 3.134 -0.975 -0.505; H 2.436 -1.393 1.771; H 1.623 -2.814 -0.024"}}, {"species": "Te(SiH3)", "name": "(silyl)tellurium", "formula": "H3SiTe", "spin": "doublet", "⟨S²⟩_in_ωB97M-V": 0.753, "starts_relaxed": {"by the learned potential": 16, "by DFT, until clearly higher": 3}, "in_PBE0-D3(BJ)": {"bonds_to_the_centre": [{"ligand": "SiH3", "count": 1, "distances_Å": {"Te–Si": 2.485}, "bond_order": 1.06, "relaxed_force_constant_N_per_m": 165, "ligand's_intrinsic_charge_e": 0.09}], "centre's_charge_e": {"intrinsic": -0.09, "Bader": -0.46}, "centre's_intrinsic_spin_population": 0.99, "dipole_moment_D": 0.58, "highest_filled_level_eV": -6.42, "orbital_gap_eV": 2.16, "zero_point_energy_kJ_per_mol": 63.3, "entropy_at_298_K_J_per_mol_K": 281, "strongest_harmonic_infrared_bands_[cm⁻¹,km/mol]": [[874, 318], [908, 42], [948, 62], [2210, 54], [2227, 148]], "atoms_Å": "Te 0.000 0.000 0.000; Si -0.508 -0.357 2.407; H -1.726 -1.207 2.428; H 0.601 -1.060 3.098; H -0.782 0.925 3.100"}}, {"species": "SiH3", "name": "silyl radical", "formula": "H3Si", "smiles": "[SiH3]", "spin": "doublet", "⟨S²⟩_in_ωB97M-V": 0.751}], "notes_on_the_results": {"doubts": ["Te(SiH3) has a degenerate ground state, whose spin–orbit lowering (about 21 kJ/mol to first order) is treated only roughly, and may be missed in part or wholly. Every method shares that error."]}, "run_times": ["search over shapes, conformers and spins, with the learned potential OrbMol-v2, 3 runs (4 to 9 atoms): 11 to 34 s each on 4 vCPUs (AMD EPYC).", "PBE0-D3(BJ) relaxations and vibrations, in the DFT code, 3 runs (4 to 9 atoms): 9 to 330 s each on 4 vCPUs (AMD EPYC).", "single points in four functionals, with PBE0's charges and bond orders, in the DFT code, 3 runs (4 to 9 atoms): 11 to 89 s each on 4 vCPUs (AMD EPYC).", "PBE0 single points without and with spin–orbit coupling, in the DFT code, 3 runs (4 to 9 atoms): 4 to 28 s each on 4 vCPUs (AMD EPYC).", "CCSD(T) in a triple-zeta basis, and MP2 in a quadruple-zeta one, in the DFT code, 2 runs (5 to 9 atoms): 36 to 39 s each on 8 vCPUs (AMD EPYC).", "CCSD(T) in a triple-zeta basis, and MP2 in a quadruple-zeta one, in the DFT code (4 atoms): 4 s on 4 vCPUs (AMD EPYC).", "PBE0-D3(BJ) single points of the two unrelaxed fragments, in the DFT code (5 atoms): 13 s on 4 vCPUs (AMD EPYC)."]}